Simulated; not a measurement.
{"subject": "2H-WS₂ with V on 2% of the W sites (3.7×10²⁰ cm⁻³)", "series": ["Dopants on 2% of the W sites of 2H-WS₂ (3.7×10²⁰ cm⁻³)", "V on W in 2H-WS₂"], "host": {"name": "2H-WS₂", "space_group": "P6_3/mmc", "conventional_vectors_ang": {"a": [3.17, 0.0, 0.0], "b": [-1.585, 2.746, 0.0], "c": [0.0, 0.0, 12.494]}, "about": "Its lattice was relaxed beforehand in our DFT code, with r²SCAN+rVV10. It's the bulk layered crystal, and not a monolayer. Where the cell has several layers, only one holds a dopant.", "conduction_edge_at": "0.53 of the way from Γ to K", "valence_edge_at": "Γ"}, "cell": {"about": "One neutral dopant in a periodic cell with the undoped lattice, so the dopants form an ordered array, all of them substitutional, with no pairs, clusters or compensating defects. It doesn't show whether so much can be dissolved, or how much of it would be active in a real sample. In particular, one neutral dopant can't form a negative DX centre by taking another's electron.", "formula": "W49S100V", "nearest_dopants_apart_ang": 12.5, "vectors_ang": [[0.0, 0.0, 12.494], [7.926, 13.729, 0.0], [-7.926, 13.729, 0.0]]}, "structure": {"method": "r²SCAN+rVV10 in VASP 6.6.1 (our patched build), on a k-mesh of 3×3×3, through Γ, with our own optimiser. PBEsol first relaxed 6 starts with no symmetry in a cell of 72 atoms: the dopant on its site, with its neighbours moved out or in, with a bond broken in either of two ways, and shaken. r²SCAN+rVV10 then relaxed the lowest few there, each with the symmetry that it nearly had, and the best once more with no symmetry and a bond stretched. The lowest, and up to three others that might be lower at this concentration, were then relaxed in this cell. A form with less symmetry is taken only if it's lower by about 0.03 eV. In r²SCAN+rVV10, a dopant whose valence differs from the replaced atom's began with a moment, and unless one is given lost it, or was lower without it. A hybrid's own relaxation, which wasn't run, might trap a carrier that this leaves free.", "site": "W site, beside 6 S", "point_group": "-6m2", "keeps_the_site's_symmetry": true, "dopant's_move_ang": 0.0, "bonds_ang": ["S 2.358", "S 2.358", "S 2.358", "S 2.358", "S 2.358", "S 2.358"], "the_replaced_atom's_bonds_ang": ["S 2.409", "S 2.409", "S 2.409", "S 2.409", "S 2.409", "S 2.409"], "atoms_near_the_dopant_ang": ["V 0.000 0.000 0.000", "S 0.000 1.792 1.533", "S 0.000 1.792 -1.533", "S 1.552 -0.896 1.533", "S 1.552 -0.896 -1.533", "S -1.552 -0.896 1.533", "S -1.552 -0.896 -1.533", "W -1.582 2.745 0.000", "W 1.586 -2.742 0.000", "W 1.581 2.745 0.000", "W 3.168 -0.003 0.000", "W -1.586 -2.742 0.000", "W -3.168 -0.003 0.000", "S 3.166 1.828 1.562", "S 3.166 1.828 -1.562", "S -3.166 1.828 1.562", "S -3.166 1.828 -1.562", "S 0.000 -3.656 1.562", "S 0.000 -3.656 -1.562"]}, "lattice_strain": {"method": "r²SCAN+rVV10 in VASP 6.6.1 (our patched build): the doped cell's stress, less the undoped cell's and corrected for the plane waves' cutoff and the forces left on its atoms, over the host's stiffness. This is the strain that would free the cell, to first order, averaged over the dopant's orientations. It includes the free carriers' own effect. The bands below are at the undoped lattice, and the gap's further change is the undoped host's under this strain, in r²SCAN+rVV10.", "known_error": "Against measured lattices, for 17 dopants in Si, Ge, diamond, GaAs, GaSb and two oxides, the median error in the strain over the dopants' density was 0.25 Å³, or 9%, with every sign right, which passed our check. In those oxides, Nb's in SrTiO₃ was 1% too large, and Sn's in In₂O₃ 37% too small. It has no layered host.", "mean_linear_strain_percent": -0.118, "by_axis_percent": {"across c": 0.057, "along c": -0.469}, "linear_strain_over_the_dopants'_density_ang3": -3.21, "gap's_further_change_eV": -0.025}, "bands": {"method": "Each method is a self-consistent run in VASP 6.6.1 (our patched build) on the structure above, with a Gaussian smearing of 0.08 eV and no spin–orbit coupling. Our own script unfolds its orbitals by projecting them on the host's Bloch states. A doped cell's band edge is where most of the weight of the host's edge state has gone, so the dopant's own states may lie in the gap beyond it. Where the dopant splits degenerate states, an edge or valley is the mean of those that fold onto one k-point of the cell. Changes are from the same cell with no dopant, and an edge's own shift is against the mean potential at the cores of the host's atoms beyond the dopant's neighbours. A share on an atom is that of the weight within all the atoms' spheres. Carriers count as free where over half of their orbital (or 35%, if that gives a whole number of them) lies on the host's few states nearest the edge, or nearly all on its nearest dozen, and the edge itself holds some. Two filled orbitals that share one such state evenly count as one. The plane waves reach 330 eV, with the PAW files S_GW, V_sv and W_sv. The undoped host's Fermi surface for that many carriers comes from fine k-meshes of its primitive cell, in the same method, at 0 K, and gives the rigid bands' values. The unfolded band's shift and slope at one pair of k-points then give the values with the dopant, and those with the same carriers in a uniform background in its place. Those points lie away from the array's Bragg planes, on HSE06's surface for the nearest of 0.5, 1, 2 or 3 carriers in the cell. An ordered array also slows an orbital just by mixing in the host's states that it folds nearby, as a random alloy wouldn't. So the slope is divided by that which the same mixture of up to 14 of the nearest would have in the rigid bands. The Fermi level and the edges keep the array's repulsion between those states, except among nearly level ones, whose mean is taken. The optical mass is ne²/ε₀ωp², with ωp unscreened, so a measured plasma edge lies lower by about √ε∞. It has no enhancement by phonons. None of these functionals has the carriers' dynamical screening, which narrows a real doped crystal's gap, and only the hybrid has part of their exchange. The array folds host states near the valence edge onto each other, and the dopant's self-consistent potential mixes them. The scattering potential is the root-mean-square matrix element between those that first become nearly level, about 0.34 eV from the edge and 0.46 Å⁻¹ apart, times the cell's volume. Where a second band is nearly level at the same wavevector, the mean includes the element with it too, which may be zero by symmetry. In the Born approximation the rate of scattering between them goes as its square. It isn't a mobility, and says nothing of scattering between other states. It's left out where the dopant mixes them strongly with further levels.", "known_error": "The masses missed our check against measured plasma energies: for 10 pairs of host and dopant, HSE06's median error was 32%, and the meta-GGAs' 19 to 34%. In HSE06, Mo in In₂O₃ got no mass, and counts as a miss. P in Ge was within 1%, Sn in In₂O₃ about 10% too light, C in GaAs 45% too heavy, and Nb in SrTiO₃ 65% too light. Two labs' masses for Al in ZnO themselves differ by a factor of 1.8. The rise of the absorption edge, or of the Fermi level over the valence edge, missed our check: for 10 donors in oxides and GaN, HSE06's was always above the measured one, by a median of 0.24 eV, or 82%, and the meta-GGAs' by 0.23 to 0.29 eV. It had the right order in 39 of the 41 pairs of one lab's samples that differ by over 0.05 eV. The gap's narrowing by carriers missed our check: for Si in β-Ga₂O₃ and Zn in GaAs, HSE06 gave only about 12% of that inferred from measurements, and the meta-GGAs about 5%. In our tests on F in ZnO and Al in Si, a cutoff of 620 eV with finer grids moved the meta-GGAs' change of gap, Fermi level and mass by at most 1%. For Al in 54 atoms of Si, a finer k-mesh moved HSE06's by 3%, 1% and under 1%. The array's shape matters. For 147 dopants in two shapes of cell, scaled to one concentration, r²SCAN's change of gap differed by a median of 0.012 eV (28% of it), and for one in ten by over 0.04 eV, or more than its own size. Between two shapes of cell, for 120 donors and acceptors in r²SCAN, the dopant's effect on the Fermi level differed by a median of 0.006 eV (2% of its depth), and for one in ten by over 0.04 eV (9%). Its effect on the mass differed by under 4% of the mass for nine in ten. ", "r²SCAN, a meta-GGA": {"k_mesh": "3×3×3, through Γ", "spin": "It was run without spin.", "outcome": "Each dopant gives 1 free hole to the host's valence band, or 3.7×10²⁰ cm⁻³.", "undoped_gap_eV": 1.149, "gap_change_eV": -0.031, "conduction_edge": {"shift_eV": 0.021, "weight_kept_percent": 99, "on_the_dopant_percent": 2.0}, "valence_edge": {"shift_eV": 0.052, "weight_kept_percent": 97, "on_the_dopant_percent": 4.7}, "next_valleys": [{"band": "conduction", "at": "0.25 of the way from K to H", "from_the_edge_when_undoped_eV": 0.169, "change_eV": -0.019}], "free_holes": {"with_the_dopant": {"fermi_level_below_the_valence_edge_eV": 0.243, "fermi_level_below_the_conduction_edge_eV": 1.361, "optical_mass_in_electron_masses": 0.726, "unscreened_plasma_energy_eV": 0.836}, "undoped_in_a_uniform_background": {"gap_change_eV": 0.005, "fermi_level_below_the_valence_edge_eV": 0.268, "optical_mass_in_electron_masses": 0.707, "unscreened_plasma_energy_eV": 0.847}, "undoped_with_rigid_bands": {"fermi_level_below_the_valence_edge_eV": 0.268, "optical_mass_in_electron_masses": 0.705, "optical_mass_by_axis": {"across c": 0.678, "along c": 0.768}, "unscreened_plasma_energy_eV": 0.848, "states_at_the_fermi_level_per_eV_cm3": 2.1e+21}, "rigid_bands'_change_with_spin_orbit_coupling": {"fermi_level's_depth_eV": -0.001, "optical_mass_percent": 0}}, "band_at_the_fermi_surface": {"slope_over_the_undoped_band's": 0.97, "with_only_the_seven_nearest_put_down_to_the_array": 0.95, "with_the_array's_own_slowing": 0.81, "weight_kept_percent": 86, "on_the_dopant_percent": 8.2, "mostly_in_its_shell": "d", "on_the_replaced_atom_when_undoped_percent": 1.3}, "scattering_potential_for_holes_eV_ang3": 120.0}, "TASK, a meta-GGA made for band gaps": {"k_mesh": "3×3×3, through Γ", "spin": "It was run without spin.", "outcome": "Each dopant gives 1 free hole to the host's valence band, or 3.7×10²⁰ cm⁻³.", "undoped_gap_eV": 1.374, "gap_change_eV": -0.04, "conduction_edge": {"shift_eV": 0.019, "weight_kept_percent": 99, "on_the_dopant_percent": 2.3}, "valence_edge": {"shift_eV": 0.058, "weight_kept_percent": 97, "on_the_dopant_percent": 5.0}, "next_valleys": [{"band": "conduction", "at": "0.25 of the way from K to H", "from_the_edge_when_undoped_eV": 0.022, "change_eV": -0.015}], "free_holes": {"with_the_dopant": {"fermi_level_below_the_valence_edge_eV": 0.25, "fermi_level_below_the_conduction_edge_eV": 1.585, "optical_mass_in_electron_masses": 0.695, "unscreened_plasma_energy_eV": 0.854}, "undoped_in_a_uniform_background": {"gap_change_eV": 0.003, "fermi_level_below_the_valence_edge_eV": 0.279, "optical_mass_in_electron_masses": 0.68, "unscreened_plasma_energy_eV": 0.864}, "undoped_with_rigid_bands": {"fermi_level_below_the_valence_edge_eV": 0.28, "optical_mass_in_electron_masses": 0.679, "optical_mass_by_axis": {"across c": 0.65, "along c": 0.746}, "unscreened_plasma_energy_eV": 0.864, "states_at_the_fermi_level_per_eV_cm3": 2e+21}}, "band_at_the_fermi_surface": {"slope_over_the_undoped_band's": 0.98, "with_only_the_seven_nearest_put_down_to_the_array": 0.96, "with_the_array's_own_slowing": 0.8, "weight_kept_percent": 84, "on_the_dopant_percent": 8.6, "mostly_in_its_shell": "d", "on_the_replaced_atom_when_undoped_percent": 1.3}, "scattering_potential_for_holes_eV_ang3": 130.0}, "LAK, a meta-GGA made for gaps and bonding": {"k_mesh": "3×3×3, through Γ", "spin": "It was run without spin.", "outcome": "Each dopant gives 1 free hole to the host's valence band, or 3.7×10²⁰ cm⁻³.", "undoped_gap_eV": 1.193, "gap_change_eV": -0.035, "conduction_edge": {"shift_eV": 0.021, "weight_kept_percent": 99, "on_the_dopant_percent": 2.1}, "valence_edge": {"shift_eV": 0.056, "weight_kept_percent": 97, "on_the_dopant_percent": 4.8}, "next_valleys": [{"band": "conduction", "at": "0.25 of the way from K to H", "from_the_edge_when_undoped_eV": 0.163, "change_eV": -0.019}], "free_holes": {"with_the_dopant": {"fermi_level_below_the_valence_edge_eV": 0.25, "fermi_level_below_the_conduction_edge_eV": 1.408, "optical_mass_in_electron_masses": 0.706, "unscreened_plasma_energy_eV": 0.848}, "undoped_in_a_uniform_background": {"gap_change_eV": 0.002, "fermi_level_below_the_valence_edge_eV": 0.277, "optical_mass_in_electron_masses": 0.688, "unscreened_plasma_energy_eV": 0.859}, "undoped_with_rigid_bands": {"fermi_level_below_the_valence_edge_eV": 0.277, "optical_mass_in_electron_masses": 0.687, "optical_mass_by_axis": {"across c": 0.664, "along c": 0.738}, "unscreened_plasma_energy_eV": 0.859, "states_at_the_fermi_level_per_eV_cm3": 2.1e+21}}, "band_at_the_fermi_surface": {"slope_over_the_undoped_band's": 0.97, "with_only_the_seven_nearest_put_down_to_the_array": 0.96, "with_the_array's_own_slowing": 0.81, "weight_kept_percent": 86, "on_the_dopant_percent": 8.4, "mostly_in_its_shell": "d", "on_the_replaced_atom_when_undoped_percent": 1.4}, "scattering_potential_for_holes_eV_ang3": 120.0}, "no_result": {"HSE06": "It wasn't run in this cell."}, "agreement": "The methods agree on the number of free carriers. At the undoped lattice the gap narrows in r²SCAN, TASK and LAK. Against the rigid bands', the optical mass changes by no more than 8% in r²SCAN, TASK and LAK."}, "run_times": ["PBEsol relaxation of a doped cell in VASP, 6 runs (72 atoms): 487 to 1,005 s each on 16 vCPUs (AMD EPYC, Intel Xeon).", "r²SCAN+rVV10 relaxation of a doped cell in VASP, 4 runs (72 to 150 atoms): 863 to 3,185 s each on 32 vCPUs (AMD EPYC, Intel Xeon).", "r²SCAN bands of the doped cell in VASP (150 atoms): 2,823 s on 32 vCPUs (AMD EPYC).", "r²SCAN bands of the undoped cell in VASP (150 atoms): 2,547 s on 32 vCPUs (AMD EPYC).", "r²SCAN bands of the undoped cell with carriers in a uniform background in VASP (150 atoms): 1,817 s on 32 vCPUs (AMD EPYC).", "TASK bands of the doped cell in VASP (150 atoms): 1,987 s on 32 vCPUs (AMD EPYC).", "TASK bands of the undoped cell in VASP (150 atoms): 3,076 s on 32 vCPUs (Intel Xeon).", "TASK bands of the undoped cell with carriers in a uniform background in VASP (150 atoms): 2,253 s on 32 vCPUs (AMD EPYC).", "LAK bands of the doped cell in VASP (150 atoms): 2,947 s on 32 vCPUs (AMD EPYC).", "LAK bands of the undoped cell in VASP (150 atoms): 2,008 s on 32 vCPUs (Intel Xeon).", "LAK bands of the undoped cell with carriers in a uniform background in VASP (150 atoms): 1,725 s on 32 vCPUs (AMD EPYC).", "r²SCAN+rVV10 stress of the doped cell in VASP (150 atoms): 5,435 s on 32 vCPUs (AMD EPYC).", "r²SCAN+rVV10 stress of the undoped cell in VASP (150 atoms): 2,596 s on 32 vCPUs (AMD EPYC)."]}